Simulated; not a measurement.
{"formula": "Ni5GaS", "space_group": "P4/mmm", "property": "electric field gradients and quadrupole couplings", "method": {"name": "r²SCAN", "program": "our DFT code", "known_error": "In our tests on 74 crystals, 83 quadrupole couplings of various elements lay typically 10% from the measured ones, and within 25% four times in five, though small ones can be far off."}, "notes": ["The gradients are for atoms at rest. Vzz is the tensor's principal value of largest size. A coupling is the size of eQVzz/h, for the isotope's tabulated quadrupole moment Q (Stone, IAEA, INDC(NDS)-0833, 2021). A site's number counts its element's sites in the structure's order."], "caution": "Some of these results are doubtful; see the notes after them.", "values": {"sites": {"Ni1": {"Vzz_1e21_V_per_m2": null}, "Ni2": {"Vzz_1e21_V_per_m2": -2.23, "asymmetry": 0.11, "isotope": "61Ni", "quadrupole_coupling_size_MHz": 8.73, "highest_NQR_line_MHz": 4.38}, "Ga": {"Vzz_1e21_V_per_m2": -1.32, "asymmetry": 0.0, "Vzz_axis": "along c", "isotope": "69Ga", "quadrupole_coupling_size_MHz": 5.47, "highest_NQR_line_MHz": 2.74}, "S": {"Vzz_1e21_V_per_m2": 2.29, "asymmetry": 0.0, "isotope": "33S", "quadrupole_coupling_size_MHz": 3.85, "highest_NQR_line_MHz": 1.92}}}, "structure": {"cell": {"a": 3.575, "c": 6.195}, "sites": [["Ni", "1a", 0, 0, 0], ["Ni", "4i", 0, 0.5, 0.2856], ["Ga", "1c", 0.5, 0.5, 0], ["S", "1b", 0, 0, 0.5]], "relaxed_in": "r²SCAN", "starting_structure": "a calculated one, made by putting other elements into a structure from the Materials Project or the Crystallography Open Database and relaxing it with the learned potential PET-OMat"}, "ground_state": {"method": "r²SCAN", "program": "our DFT code", "energy_above_hull_meV_per_atom": 16, "magnetic_order": "none"}, "notes_on_the_results": {"notes": ["In 10²¹ V/m², Vzz comes out as −0.03 (asymmetry 0.00) at Ni1. That isn't given as a value, since it changes much with the k-points.", "By Löwdin's projections, Ga's p orbital along the axis of Vzz holds 0.97 electrons, and the two across it 0.88 each on average. These counts move charge from anions to cations, so they compare only between sites with like neighbours, and to about 0.03 electron. In our tests an imbalance of under 0.2 electron followed the gradient poorly.", "The gradient at Ni2 is less sure than the known error says. In our repeats of gradients over 0.3 × 10²¹ V/m² that passed our other checks, our DFT code's and VASP's sizes differed by over a quarter at 17 of 48 sites of Ni and 12 of 44 of Ir, against 4% of all others.", "At Ni2 and S, a coarser mesh of k-points may change the gradient by up to a quarter, or by 0.04 × 10²¹ V/m² where it is small."]}, "run_times": {"this_property": ["Our DFT code, r²SCAN single point with electric field gradients (7 atoms, 5,054 k-points): 16 s on 16 vCPUs (AMD EPYC).", "Our DFT code, r²SCAN single point with electric field gradients (7 atoms, 2,268 k-points): 24 s on 4 vCPUs (AMD EPYC).", "Our DFT code, r²SCAN single point (7 atoms, 1,152 k-points): 26 s on 4 vCPUs (AMD EPYC).", "Together these used 7.6 vCPU-minutes."]}}